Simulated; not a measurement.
{"formula": "C12H18O5", "space_group": "P-1", "property": "spin–orbit splittings at the band edges", "method": {"name": "r²SCAN with spin–orbit coupling", "program": "dft", "known_error": "In our tests on 11 semiconductors with no atom heavier than tellurium, r²SCAN's split-off energies were typically 5% under the measured ones (in Carrier and Wei, arXiv:cond-mat/0403409), while its gaps are usually too narrow, and its spin splittings have had only one test against measurement (Sakano et al., arXiv:1205.3005)."}, "notes": ["The bands, and so the gap, were made self-consistent with spin–orbit coupling, with no atom moved.", "The crystal has an inversion, which with time reversal keeps every level twofold, so no band's spins are split.", "Coordinates of k are in the reciprocal axes of the conventional cell.", "The remaining notes are on the crystal's structure and ground state.", "In a crystal of molecules, the gap in r²SCAN+rVV10 was typically 35 to 45% narrower than by G₀W₀ in our tests."], "structure": {"cell": {"a": 5.937, "b": 6.173, "c": 16.608, "alpha": 91.59, "beta": 89.55, "gamma": 114.73}, "sites": [["C", "2i", 0.0057, 0.2487, 0.0711], ["C", "2i", 0.0121, 0.4427, 0.1264], ["C", "2i", 0.172, 0.4866, 0.8726], ["C", "2i", 0.1739, 0.7591, 0.5519], ["C", "2i", 0.1975, 0.0172, 0.6776], ["C", "2i", 0.2237, 0.0066, 0.5861], ["C", "2i", 0.2399, 0.5583, 0.1775], ["C", "2i", 0.3142, 0.6327, 0.5937], ["C", "2i", 0.4249, 0.7877, 0.1411], ["C", "2i", 0.4326, 0.0695, 0.7256], ["C", "2i", 0.4386, 0.2052, 0.3663], ["C", "2i", 0.4649, 0.119, 0.281], ["H", "2i", -0.0253, 0.6463, 0.5553], ["H", "2i", 0.0576, 0.848, 0.6992], ["H", "2i", 0.0936, 0.0666, 0.5588], ["H", "2i", 0.1372, 0.1564, 0.6954], ["H", "2i", 0.1665, 0.3406, 0.8336], ["H", "2i", 0.1835, 0.9831, 0.0087], ["H", "2i", 0.1953, 0.5162, 0.6398], ["H", "2i", 0.2181, 0.7733, 0.4876], ["H", "2i", 0.3345, 0.577, 0.9104], ["H", "2i", 0.2852, 0.049, 0.2505], ["H", "2i", 0.326, 0.4349, 0.1864], ["H", "2i", 0.3281, 0.3081, 0.3614], ["H", "2i", 0.3465, 0.5143, 0.5495], ["H", "2i", 0.332, 0.0532, 0.4038], ["H", "2i", 0.3325, 0.9051, 0.1301], ["H", "2i", 0.408, 0.136, 0.5687], ["H", "2i", 0.4092, 0.7283, 0.7529], ["H", "2i", 0.495, 0.7504, 0.0839], ["O", "2i", 0.1688, 0.6187, 0.2548], ["O", "2i", 0.183, 0.193, 0.066], ["O", "2i", 0.1959, 0.8538, 0.9727], ["O", "2i", 0.3679, 0.0999, 0.8069], ["O", "2i", 0.3953, 0.705, 0.3032]], "relaxed_in": "r²SCAN+rVV10", "starting_structure": "a measured one from the Crystallography Open Database"}, "values": {"r²SCAN_gap_without_the_coupling_eV": 3.23, "r²SCAN_gap_with_the_coupling_eV": 3.24, "valence_top_at": "near k = (0, 0.5, −0.33)", "conduction_bottom_at": "near k = (0.08, −0.33, 0.5)", "valence_spin_splitting_meV": 0, "valence_spin_splitting_coefficient_α_eV_Å": 0, "conduction_spin_splitting_meV": 0, "conduction_spin_splitting_coefficient_α_eV_Å": 0}, "ground_state": {"method": "r²SCAN+rVV10", "program": "dft", "energy_above_hull_meV_per_atom": 247, "magnetic_order": "none"}, "notes_on_the_results": {"notes": ["Without the coupling, neither edge is a threefold level that lies clear of the other bands, so no split-off energy is given.", "The remaining notes are on the crystal's structure and ground state.", "Its volume ends 6% smaller than in the measured structure from which it began. The calculation leaves out thermal and zero-point expansion."]}, "run_times": {"this_property": ["r²SCAN single point, 2 runs (70 atoms): 7 s (24 k-points) and 26 s (84 k-points) on 16 vCPUs.", "r²SCAN single point with band energies, 2 runs (70 atoms, 24 k-points): 7 s (bands at 22 k-points) and 32 s (bands at 76 k-points) on 16 vCPUs.", "r²SCAN+SOC single point with band energies (70 atoms, 24 k-points, with a search for the band edges over many further k-points): 18 s on 16 vCPUs (AMD EPYC).", "Together these used 24 vCPU-minutes."]}}